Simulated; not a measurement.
{"formula": "BaSnRuO6", "space_group": "P-31c", "property": "lattice thermal conductivity", "of": {"temperature_K": 300}, "method": {"name": "harmonic phonons by finite displacements in r²SCAN", "program": "Our DFT code for the forces and phonopy 4.13 for the interpolation, with our own scripts for the force constants and sums", "known_error": "In our tests of r²SCAN, 11 of 136 crystals with a measured structure had an imaginary mode, and in 7 crystals whose lowest mode was at 20i to 73i cm⁻¹, VASP's lay within 9 cm⁻¹ of it."}, "notes": ["Its magnetic state has less symmetry than its space group, as has any distortion that comes with it, which can split modes, and where it makes two kinds of one named point, the softer is listed.", "The values leave out spin–orbit coupling.", "The remaining notes are on the crystal's structure and ground state.", "The magnetic orders were compared without spin–orbit coupling, which is strong on Ru, and can change which is lowest.", "r²SCAN can choose the wrong magnetic order, or give one to a crystal that really has none."], "caution": "Some of these results are doubtful; see the notes after them.", "values": {"conductivity_W_per_m_K": null}, "structure": {"cell": {"a": 5.354, "c": 11.311}, "sites": [["Ba", "2b", 0, 0, 0], ["Sn", "2c", "1/3", "2/3", 0.25], ["Ru", "2d", "2/3", "1/3", 0.25], ["O", "12i", 0.0203, 0.4035, 0.6513]], "relaxed_in": "r²SCAN", "starting_structure": "a calculated one from the Alexandria database"}, "ground_state": {"method": "r²SCAN", "program": "our DFT code", "energy_above_hull_meV_per_atom": 86, "magnetic_order": "antiferromagnetic"}, "notes_on_the_results": {"notes": ["No conductivity was calculated, since the Boltzmann equation needs every phonon to be real.", "There are imaginary modes at 5 of the 6 wavevectors that were calculated. The lowest calculated mode is 64i cm⁻¹ at Γ. It has 86% of its kinetic energy on O, and moves the atoms mostly perpendicular to c. O moves furthest. So the crystal would distort at 0 K, unless zero-point motion prevents it. Heat can make such a structure stable, which harmonic phonons can't show.", "The remaining notes are on the crystal's structure and ground state.", "In its magnetic order, a distortion strains the crystal by up to 2.4% and shifts atoms by up to 0.06 Å, which is averaged out in the structure that is given.", "Without a U, the gap in r²SCAN of a compound with moments on an open d shell can be several times too narrow."]}, "run_times": {"this_property": ["Our DFT code, r²SCAN single point, 134 runs (spin-polarised): from 45 s (36 atoms, 120 k-points) to 5.0 min (72 atoms, 60 k-points) on 16 vCPUs, summing to 5.7 h.", "Our DFT code, PBEsol+U single point, 5 runs (36 atoms, 20 k-points, spin-polarised): 35 to 53 s each on 4 vCPUs (Intel Xeon), summing to 3.5 min.", "Our DFT code, PBEsol+U single point, 2 runs (36 atoms, spin-polarised): 25 s (72 k-points) and 70 s (96 k-points) on 16 vCPUs (Intel Xeon).", "Our DFT code, PBEsol+U search for the lowest filling of the orbitals (36 atoms, 4 k-points, spin-polarised, light settings): 95 s on 4 vCPUs (Intel Xeon).", "Our DFT code, PBEsol+U relaxation (36 atoms, 32 k-points, spin-polarised, 8 steps): 68 s on 16 vCPUs (Intel Xeon).", "Our DFT code, PBEsol+U single point with band energies, 2 runs (36 atoms, 72 k-points, spin-polarised): 35 s (bands at 10 k-points) and 82 s (bands at 94 k-points) on 16 vCPUs (Intel Xeon).", "Our DFT code, PBEsol+U DFPT permittivity and Born charges with their ground state (36 atoms, 72 k-points, further k-points of its own for the field's response, spin-polarised): 5.5 min on 16 vCPUs (Intel Xeon).", "phonopy, phonon spectrum and thermal properties from given force constants (18 atoms): 6 s on 4 vCPUs (AMD EPYC).", "phonopy, phonon density of states from given force constants (18 atoms): 3 s on 4 vCPUs (AMD EPYC).", "Together these used 94 vCPU-hours."]}}